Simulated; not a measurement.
{"formula": "NaMn5S8", "space_group": "P1", "property": "refractive index and optical absorption", "method": {"name": "r²SCAN by independent particles, moved to HSE06's gap, without excitons, local fields, phonons or spin–orbit coupling", "program": "dft", "known_error": "We have no test on magnets, and in our tests on 54 other crystals with direct gaps over 1.2 eV, it missed the refractive index measured below the gap by 3% on average."}, "notes": ["HSE06 can hold up moments and open a false gap in a compound that is really a metal, as many with one d electron or a mixed valence are.", "The onsets share the error of HSE06's gap. In our tests on 44 magnetic insulators of 3d metals, HSE06 missed the measured gap, mostly an edge of absorption, by 0.7 eV on average, and was usually too wide.", "The remaining notes are on the crystal's structure and ground state.", "r²SCAN can choose the wrong magnetic order, or give one to a crystal that really has none."], "caution": "Some of these results are doubtful; see the notes after them.", "structure": {"cell": {"a": 3.701, "b": 8.567, "c": 8.908, "alpha": 106.08, "beta": 94.61, "gamma": 93.8}, "sites": [["Na", "1a", 0, 0, 0], ["Mn", "1a", 0.0852, 0.5099, 0.7423], ["Mn", "1a", 0.1774, 0.4193, 0.3459], ["Mn", "1a", 0.3446, 0.8069, 0.4625], ["Mn", "1a", 0.6316, 0.4673, 0.0457], ["Mn", "1a", 0.8973, 0.126, 0.6276], ["S", "1a", 0.034, 0.3168, 0.8829], ["S", "1a", 0.2233, 0.6147, 0.2083], ["S", "1a", 0.323, 0.3044, 0.5527], ["S", "1a", 0.4392, 0.9812, 0.7131], ["S", "1a", 0.603, 0.2719, 0.19], ["S", "1a", 0.6557, 0.6558, 0.8952], ["S", "1a", 0.8133, 0.9484, 0.3814], ["S", "1a", 0.9319, 0.6211, 0.5348]], "relaxed_in": "r²SCAN", "starting_structure": "a calculated one from the Alexandria database"}, "values": {"refractive_index_at_long_wavelengths": 3.43, "electronic_permittivity": 11.8, "refractive_index_at_589_nm": 3.25, "refractive_index_at_589_nm_by_polarisation": {"at 49° from c": 2.37, "at 31° from b": 3.56, "at 42° from c": 3.77}, "birefringence_at_long_wavelengths": 0.304, "birefringence_at_589_nm": 1.392, "abbe_number": null, "onset_of_direct_absorption_at_1_per_μm_eV": 1.01, "onset_above_band_gap_eV": 0.16, "onset_of_direct_absorption_at_10_per_μm_eV": 1.26, "direct_absorption_at_589_nm_per_μm": 32, "efficiency_of_an_ideal_solar_cell_0.5_μm_thick_by_direct_absorption_percent": 24.5}, "ground_state": {"method": "r²SCAN", "program": "dft", "energy_above_hull_meV_per_atom": 29, "magnetic_order": "antiferromagnetic"}, "notes_on_the_results": {"notes": ["Every transition is moved up by 0.59 eV, which makes the least direct gap 1.00 eV, as in HSE06. The band gap in HSE06 is 0.85 eV, and without phonons nothing is absorbed between the two.", "The transition across r²SCAN's least direct gap is weak: its Kane energy 2|p|²/m is 0.08 eV, as a mean over polarisations. No transition at that point up to 3.0 eV higher has a mean Kane energy of 1 eV.", "The polarisations' onsets lie close together: their spread, from where one reaches 1 per μm to where all do, is 0.04 eV.", "Up to 8 eV, the mean ε₂, smoothed by 0.1 eV, has peaks of 9.4 at 2.1 eV and 8.6 at 3.1 eV.", "Light of 589 nm lies above the direct gap, so the index there is the real part of a complex one, which we haven't tested and which can change fast with the wavelength. The mean index doesn't rise from 656 nm to 486, where it is 3.43 and 2.80, so it has no Abbe number.", "The mean indices, the absorption, its onsets and the efficiency are from n and k averaged over the three principal polarisations, whose permittivities are the eigenvalues of the complex tensor. The electronic permittivity is the mean of those eigenvalues in the static limit, and so needn't be the mean index squared. At 589 nm the three polarisations have indices of 2.43, 3.48 and 3.82, and coefficients 4πk/λ of 30, 23 and 44 per μm. The principal polarisations aren't all linear here, so their indices differ from those of linear ones, which give the birefringence. Where the polarisations differ much, a real film or powder can be far from their mean, depending on its grains' size and orientation.", "Sunlight (AM1.5G) offers 52.4 mA/cm² above the band gap of 0.85 eV, of which a film 500 nm thick on a mirror, with no reflection at its front, absorbs 47.6 by direct transitions. With only the radiative loss of a perfect absorber with that gap, a film's efficiency would be 24.5%. That is as uncertain as the absorption near the edge.", "The shift exceeds the gap that it corrects, so the strength of the absorption near the edge is uncertain. Where that absorption is strong, the index is uncertain too, even at long wavelengths. In a magnet one shift for all transitions is crude, and those within an ion's own shell, which colour many such crystals, are missing.", "The remaining notes are on the crystal's structure and ground state.", "The crystal's relaxation began in space group C2/m with 14 atoms in the primitive cell, and didn't keep that symmetry.", "Calculated moments can open a gap as narrow as this crystal's in one that is really a metal, as r²SCAN's do in TaSe₂, though a real gap may also be wider."]}, "run_times": {"this_property": ["HSE06 single point with band energies (28 atoms, 18 k-points, bands at 11 k-points, spin-polarised): 5.3 min on 32 vCPUs (Intel Xeon).", "PBEsol+U single point (28 atoms, 8 k-points, spin-polarised): 17 s on 4 vCPUs (Intel Xeon).", "PBEsol+U single point (28 atoms, 8 k-points, spin-polarised): 10 s on 16 vCPUs (Intel Xeon).", "PBEsol+U search for the lowest filling of the orbitals (28 atoms, 8 k-points, spin-polarised, light settings): 31 s on 4 vCPUs (Intel Xeon).", "HSE06 single point with band energies (28 atoms, 18 k-points, bands at 11 k-points, spin-polarised): 15 min on 32 vCPUs (Intel Xeon).", "r²SCAN single point with independent-particle optics, 2 runs (28 atoms, 80 k-points, spin-polarised): 4.5 min (1 k-point for the optics, 84 empty bands) and 2.4 h (155 empty bands, k·p interpolation between the k-points) on 16 vCPUs (Intel Xeon).", "Together these used 50 vCPU-hours."]}}